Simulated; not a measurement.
{"formula": "KSmSeS", "space_group": "R3m", "property": "relaxed structure and formation energy", "method": {"name": "r²SCAN+rVV10", "program": "our DFT code"}, "notes": ["A learned potential took the relaxation's first steps, and DFT finished it. No distortion of lower symmetry was looked for, except any that an order of spins or orbitals brings, so the crystal may be unstable against one.", "The hull is built from a list of measured and predicted phases of these elements, in the same method. Most of those were relaxed by a learned potential and then loosely by DFT, which in a few left the potential's cell as it was.", "The formation energy is relative to bcc K, rhombohedral Sm, trigonal Se and orthorhombic S₈.", "Our list of phases has no other structure of this formula, so none was compared.", "Sm is calculated as trivalent, with its 4f electrons held in the core, so their moment and levels are left out. Its PAW file is pslibrary's, regenerated with an added f projector that was set by agreement with VASP.", "Holding 4f in the core leaves false steps in formation energy from one lanthanide to the next. The energy above the hull mostly cancels these steps. A frozen 4f shell overstates the lanthanides' contraction. In our r²SCAN tests against measured cells, insulators' volumes were typically 2% too large with Pr or Nd and 1 to 2% too small with Dy to Tm, against 0.5% too large with Y, La or Lu. Sm's empty 4f level may really lie below the conduction band, and narrow the gap.", "The gap in r²SCAN+rVV10 is usually too narrow, unless a real 4f level lies inside it."], "structure": {"cell": {"a": 4.18, "c": 22.276}, "sites": [["K", "3a", 0, 0, 0], ["Sm", "3a", 0, 0, 0.4946], ["Se", "3a", 0, 0, 0.2351], ["S", "3a", 0, 0, 0.7618]], "relaxed_in": "r²SCAN+rVV10", "before_relaxation": {"source": "a calculated one from the Alexandria database", "space_group": "R3m", "cell": {"a": 4.22, "c": 22.642}, "sites": [["K", "3a", 0, 0, 0], ["Sm", "3a", 0, 0, 0.4945], ["Se", "3a", 0, 0, 0.2344], ["S", "3a", 0, 0, 0.763]]}}, "values": {"formation_energy_eV_per_atom": -2.108, "energy_above_hull_meV_per_atom": 5, "band_gap_eV": 2.28, "gap_is_direct": false, "least_direct_gap_eV": 2.89, "density_g_per_cm3": 4.44, "volume_Å3_per_atom": 28.09, "magnetic_order_without_4f_moments": "none", "dimensions_of_bonding": 3, "is_polar": true, "nearest_neighbours_Å": {"Sm–S": 2.83, "Sm–Se": 2.92, "K–S": 3.21}, "neighbours": {"K": "3 S at 3.21 Å and 3 Se at 3.26 Å [KS₃Se₃ octahedron, angles 80 to 99°]", "Sm": "3 S at 2.83 Å and 3 Se at 2.92 Å [SmS₃Se₃ octahedron, angles 87 to 95°]", "Se": "3 Sm at 2.92 Å and 3 K at 3.26 Å", "S": "3 Sm at 2.83 Å and 3 K at 3.21 Å"}, "lowest_mixture_of_other_formulas": [{"formula": "KSmS2", "space_group": "R-3m", "share_of_atoms": 0.5, "formation_energy_eV_per_atom": -2.176, "structure_is_from": "the Materials Project"}, {"formula": "KSmSe2", "space_group": "R-3m", "share_of_atoms": 0.5, "formation_energy_eV_per_atom": -2.05, "structure_is_from": "the Materials Project"}], "energy_above_that_mixture_meV_per_atom": 5}, "notes_on_the_results": {"notes": ["Through its 3 Se and 3 S, Sm shares edges with 6 Sm. That count leaves out K.", "No moments survive from a start with parallel spins.", "The band gap is indirect, from Γ to the zone-boundary point k = (0, 0.5, 1). The least direct gap lies at the zone-boundary point k = (0, 0.5, 1). Here k is in the reciprocal axes of the conventional cell."], "on_the_method": {"known_error": "On compounds with a large volume per atom in our tests, it missed measured formation enthalpies by 0.06 eV per atom and volumes by 1.7% on average. Its competing phases and elements may have used any of our builds. Put on one zero, their energies agreed within 0.13 meV per atom in nine of ten, but about one magnetic run in fifty ended in another state."}}, "run_times": {"relaxation_and_ground_state": ["The learned potential PET-OMat, first guess at the structure, which DFT may not use (4 atoms): 11 s on 4 vCPUs (Intel Xeon).", "Our DFT code, r²SCAN+rVV10 single point, 2 runs (4 atoms): 12 s (100 k-points, spin-polarised) and 17 s (392 k-points) on 4 vCPUs (Intel Xeon).", "Our DFT code, r²SCAN+rVV10 relaxation (4 atoms, 100 k-points, 5 steps): 14 s on 4 vCPUs (Intel Xeon).", "Our DFT code, r²SCAN+rVV10 single point with band energies, 2 runs (4 atoms, 100 k-points): 9 s (bands at 8 k-points) and 13 s (bands at 68 k-points) on 4 vCPUs (Intel Xeon).", "Together these used 5.1 vCPU-minutes."]}}